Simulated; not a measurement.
{"formula": "Sr2SnSe5", "space_group": "P2_12_12", "property": "electric field gradients and quadrupole couplings", "method": {"name": "r²SCAN+rVV10", "program": "dft", "known_error": "In our tests on 74 crystals, 83 quadrupole couplings of various elements lay typically 10% from the measured ones, and within 25% four times in five, though small ones can be far off."}, "notes": ["The gradients are for atoms at rest. Vzz is the tensor's principal value of largest size. A coupling is the size of eQVzz/h, for the isotope's tabulated quadrupole moment Q (Stone, IAEA, INDC(NDS)-0833, 2021). A site's number counts its element's sites in the structure's order.", "Spin–orbit coupling is left out, which can move the gradients at and beside Sn. In our tests it moved some heavy elements' by next to nothing, and Bi's in Bi₂Se₃ by over half.", "The remaining notes are on the crystal's structure and ground state.", "The gap in r²SCAN+rVV10 is typically 20 to 30% too narrow, by our tests."], "caution": "Some of these results are doubtful; see the notes after them.", "structure": {"cell": {"a": 12.113, "b": 16.569, "c": 8.609}, "sites": [["Sr", "4c", 0.1154, 0.1786, 0.2555], ["Sr", "4c", 0.1185, 0.1793, 0.758], ["Sr", "4c", 0.2461, 0.4305, 0.2426], ["Sr", "4c", 0.2484, 0.4292, 0.74], ["Sn", "4c", 0.0529, 0.6051, 0.5068], ["Sn", "4c", 0.09, 0.672, 0.9859], ["Se", "2a", 0, 0, 0.3462], ["Se", "2a", 0, 0, 0.8393], ["Se", "2b", 0, 0.5, 0.2789], ["Se", "2b", 0, 0.5, 0.727], ["Se", "4c", 0.0574, 0.8904, 0.5117], ["Se", "4c", 0.061, 0.8917, 0.0104], ["Se", "4c", 0.1208, 0.3255, 0.9954], ["Se", "4c", 0.1314, 0.3186, 0.4949], ["Se", "4c", 0.1267, 0.736, 0.7183], ["Se", "4c", 0.1317, 0.7488, 0.2328], ["Se", "4c", 0.2418, 0.0726, 0.5133], ["Se", "4c", 0.2462, 0.5697, 0.9875]], "relaxed_in": "r²SCAN+rVV10", "starting_structure": "a measured one from the Crystallography Open Database"}, "values": {"sites": {"Sr1": {"Vzz_1e21_V_per_m2": 2.25, "asymmetry": 0.12, "Vzz_axis": "at 77° to its shortest bond (to Se)", "isotope": "87Sr", "quadrupole_coupling_size_MHz": 16.6, "highest_NQR_line_MHz": 2.76}, "Sr2": {"Vzz_1e21_V_per_m2": 1.51, "asymmetry": 0.84, "Vzz_axis": "towards a neighbouring Se", "isotope": "87Sr", "quadrupole_coupling_size_MHz": 11.1, "highest_NQR_line_MHz": 1.75}, "Sr3": {"Vzz_1e21_V_per_m2": -1.34, "asymmetry": 0.65, "Vzz_axis": "at 27° to its shortest bond (to Se)", "isotope": "87Sr", "quadrupole_coupling_size_MHz": 9.85, "highest_NQR_line_MHz": 1.58}, "Sr4": {"Vzz_1e21_V_per_m2": -1.35, "asymmetry": 0.72, "Vzz_axis": "at 20° to its shortest bond (to Se)", "isotope": "87Sr", "quadrupole_coupling_size_MHz": 9.98, "highest_NQR_line_MHz": 1.59}, "Sn1": {"Vzz_1e21_V_per_m2": -15.9, "asymmetry": 0.22}, "Sn2": {"Vzz_1e21_V_per_m2": 10.4, "asymmetry": 0.23}, "Se1": {"Vzz_1e21_V_per_m2": -52.3, "asymmetry": 0.37}, "Se2": {"Vzz_1e21_V_per_m2": -48.4, "asymmetry": 0.36}, "Se3": {"Vzz_1e21_V_per_m2": -24.4, "asymmetry": 0.39}, "Se4": {"Vzz_1e21_V_per_m2": -25.0, "asymmetry": 0.51}, "Se5": {"Vzz_1e21_V_per_m2": 56.9, "asymmetry": 0.1}, "Se6": {"Vzz_1e21_V_per_m2": 57.3, "asymmetry": 0.04}, "Se7": {"Vzz_1e21_V_per_m2": 32.8, "asymmetry": 0.12}, "Se8": {"Vzz_1e21_V_per_m2": 34.6, "asymmetry": 0.04}, "Se9": {"Vzz_1e21_V_per_m2": 25.2, "asymmetry": 0.78}, "Se10": {"Vzz_1e21_V_per_m2": 27.3, "asymmetry": 0.51}, "Se11": {"Vzz_1e21_V_per_m2": 34.3, "asymmetry": 0.1}, "Se12": {"Vzz_1e21_V_per_m2": 32.4, "asymmetry": 0.12}}}, "ground_state": {"method": "r²SCAN+rVV10", "program": "dft", "energy_above_hull_meV_per_atom": 0, "magnetic_order": "none"}, "notes_on_the_results": {"notes": ["Where the asymmetry is near 1, Vzz's sign and axis say little."]}, "run_times": {"this_property": ["r²SCAN+rVV10 single point with electric field gradients (64 atoms, 45 k-points): 4.7 min on 16 vCPUs (Intel Xeon)."]}}